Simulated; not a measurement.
{"series": "Reduction of Mo(IV) with 3 × L, at a net charge of −1, to Mo(III), with a proton for each electron", "what_changes": "the ligand L", "about": "These values are gathered from the members' own records, and the series may have further members that aren't given here. A pair of members is compared in the methods that have both. The methods disagree on it if two put it in opposite orders, each by more than any stated margin, and it's otherwise too close to tell if one is within that margin. Signs are counted likewise. A percentage is null where the mean size is within the margin. Agreement between methods doesn't show that they're right.", "quantities": [{"quantity": "standard potential against the hydrogen electrode, in V, with 12 outer waters", "methods_and_checks": ["Single points in def2-TZVPD and SMD water, with any CCSD(T) in a local approximation (DLPNO) and near its basis limit, on B3LYP-D4's structures and vibrations of the lowest forms that a learned potential proposed, at 25 °C. Any CCSD(T) has ωB97M-V's outer waters. All methods share their arrangements, which scatter by about 6 kJ/mol a solute, so small differences between members may be chance. Against 76 potentials that were measured, or follow from measured constants, ωB97M-V's values with 12 outer waters were 0.20 V off on average (34% of their mean size), with a mean error of +0.12. The other methods' average misses were: PBE0-D3(BJ) 0.19, r²SCAN-D4 0.31, CCSD(T) 0.08 (on 12). Between like-charged cases that differ only in the ion or the ligand, the 104 changes were off by 35% of their measured mean size, and 96% of the 83 of 0.2 V or more had the right sign. Within one oxidation state, the 46 changes were off by 14% of their measured mean size, and 100% of the 35 of 0.2 V or more had the right sign. The check of ωB97M-V, whose marks were 0.3 V, 50% and 85%, was passed."], "members": [{"member": "chloride", "note": "[MoCl₃(OH)₂(H₂O)]⁻ + H⁺ + e⁻ ⇌ [MoCl₃(OH)(H₂O)₂]⁻.", "ωB97M-V": 0.37, "PBE0-D3(BJ)": 0.29, "r²SCAN-D4": 0.02}, {"member": "fluoride", "note": "[MoF₃(OH)₂(H₂O)]⁻ + H⁺ + e⁻ ⇌ [MoF₃(OH)(H₂O)₂]⁻.", "ωB97M-V": 0.3, "PBE0-D3(BJ)": 0.2, "r²SCAN-D4": -0.05}], "agreement": {"margin": 0.05, "all methods": {"on_each_member's_sign": {"agree": 0, "disagree": 0, "too_close_to_tell": 2}, "on_each_pair's_order": {"agree": 1, "disagree": 0}}, "PBE0-D3(BJ) against ωB97M-V": {"on_each_member's_sign": {"agree": 2, "disagree": 0}, "on_each_pair's_order": {"agree": 1, "disagree": 0}, "mean_difference": -0.09, "mean_absolute_difference_as_percent_of_the_mean_size": 26.9, "mean_absolute_difference_in_changes_between_members_as_percent_of_their_mean_size": 28.6}, "r²SCAN-D4 against ωB97M-V": {"on_each_member's_sign": {"agree": 0, "disagree": 0, "too_close_to_tell": 2}, "on_each_pair's_order": {"agree": 1, "disagree": 0}, "mean_difference": -0.35, "mean_absolute_difference_as_percent_of_the_mean_size": 104.5, "mean_absolute_difference_in_changes_between_members_as_percent_of_their_mean_size": 0.0}}}, {"quantity": "standard potential against the hydrogen electrode, in V, with no outer waters", "methods_and_checks": ["Single points in def2-TZVPD and SMD water, with any CCSD(T) in a local approximation (DLPNO) and near its basis limit, on B3LYP-D4's structures and vibrations of the lowest forms that a learned potential proposed, at 25 °C. Each species' form was chosen by ωB97M-V, allowing for outer waters, and so needn't be its lowest without them, or in another method. Against 76 potentials that were measured, or follow from measured constants, ωB97M-V's values with no outer waters were 0.47 V off on average (83% of their mean size), with a mean error of +0.43. The other methods' average misses were: PBE0-D3(BJ) 0.36, r²SCAN-D4 0.27, LC-ωPBE-D3(BJ) 0.44, CCSD(T) 0.29 (on 12). Between like-charged cases that differ only in the ion or the ligand, the 104 changes were off by 29% of their measured mean size, and 99% of the 83 of 0.2 V or more had the right sign. Within one oxidation state, the 46 changes were off by 18% of their measured mean size, and 100% of the 35 of 0.2 V or more had the right sign. The check of ωB97M-V, whose marks were 0.3 V, 50% and 85%, was missed."], "members": [{"member": "chloride", "note": "[MoCl₃(OH)₂(H₂O)]⁻ + H⁺ + e⁻ ⇌ [MoCl₃(OH)(H₂O)₂]⁻.", "ωB97M-V": 0.07, "PBE0-D3(BJ)": -0.07, "r²SCAN-D4": -0.34, "LC-ωPBE-D3(BJ)": 0.12}, {"member": "fluoride", "note": "[MoF₃(OH)₂(H₂O)]⁻ + H⁺ + e⁻ ⇌ [MoF₃(OH)(H₂O)₂]⁻.", "ωB97M-V": -0.36, "PBE0-D3(BJ)": -0.47, "r²SCAN-D4": -0.76, "LC-ωPBE-D3(BJ)": -0.31}], "agreement": {"margin": 0.05, "all methods": {"on_each_member's_sign": {"agree": 1, "disagree": 1}, "on_each_pair's_order": {"agree": 1, "disagree": 0}}, "PBE0-D3(BJ) against ωB97M-V": {"on_each_member's_sign": {"agree": 1, "disagree": 1}, "on_each_pair's_order": {"agree": 1, "disagree": 0}, "mean_difference": -0.125, "mean_absolute_difference_as_percent_of_the_mean_size": 58.1, "mean_absolute_difference_in_changes_between_members_as_percent_of_their_mean_size": 7.0}, "r²SCAN-D4 against ωB97M-V": {"on_each_member's_sign": {"agree": 1, "disagree": 1}, "on_each_pair's_order": {"agree": 1, "disagree": 0}, "mean_difference": -0.405, "mean_absolute_difference_as_percent_of_the_mean_size": 188.4, "mean_absolute_difference_in_changes_between_members_as_percent_of_their_mean_size": 2.3}, "LC-ωPBE-D3(BJ) against ωB97M-V": {"on_each_member's_sign": {"agree": 2, "disagree": 0}, "on_each_pair's_order": {"agree": 1, "disagree": 0}, "mean_difference": 0.05, "mean_absolute_difference_as_percent_of_the_mean_size": 23.3, "mean_absolute_difference_in_changes_between_members_as_percent_of_their_mean_size": 0.0}}}]}